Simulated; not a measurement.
{"formula": "SrCuAs", "space_group": "P6_3/mmc", "property": "point defect", "of": {"defect": "C on As's site"}, "method": {"name": "HSE06 supercell at one k-point, with the atoms held where r²SCAN left them after a search in PBEsol, and corrected for its size", "program": "VASP 6.6.1, with our DFT code for the band gap and the permittivities, and pydefect 0.10.1 for the correction", "known_error": "Only two deep acceptors' levels were checked, which were 0.06 and 0.13 eV deeper than measured."}, "notes": ["Charges from +1 to −1 were calculated, in a supercell of 48 atoms whose images lie 11.2 Å apart. There, at one mean-value k-point, away from Γ, VASP relaxed eight defect structures with PBEsol, and then, with r²SCAN, the best at each charge that the defect held. A relaxation stops, often at its first step in the second functional, once it is predicted to gain under 4 meV more in the first or 8 meV in the second, and that gain is counted. One that runs out of steps may have up to 50 meV left. The size correction (after Kumagai and Oba) uses a static permittivity of 16.5 to 19.2 by axis.", "Only the nearest neighbours are listed, so longer bonds may be left out."], "caution": "Some of these results are doubtful; see the notes after them.", "structure": {"cell": {"a": 4.248, "c": 8.566}, "sites": [["Sr", "2a", 0, 0, 0], ["Cu", "2c", "1/3", "2/3", 0.25], ["As", "2d", "1/3", "2/3", 0.75]], "relaxed_in": "r²SCAN", "starting_structure": "a calculated one from the Materials Project"}, "values": {"host_band_gap_eV": 0.54, "stable_charges": [0, -1], "further_charges_may_be_stable": true, "transition_levels": [{"charges": "0/-1", "above_valence_band_eV": null, "below_conduction_band_eV": null}]}, "ground_state": {"method": "r²SCAN", "program": "our DFT code", "energy_above_hull_meV_per_atom": 0, "magnetic_order": "none"}, "notes_on_the_results": {"notes": ["VASP then ran HSE06 on two of the defect's structures and on the perfect cell, with the atoms held. Those are the states that were stable in r²SCAN or might become so, and the hybrid hasn't tested any other charge. The valence-band top is the perfect cell's highest level, moved by r²SCAN's step from its k-point to the true top, and the gap of 0.5 eV is HSE06's by our DFT code.", "As the Fermi level rises through the gap, the defect's charge goes from 0 to −1. (0/−1) isn't settled: at a charge of 0, not every starting structure settled in the search for a distortion that traps its hole. It isn't known whether the defect can turn positive.", "Counting from the valence-band top, the study from r²SCAN's energies, in the same gap, has (0/−1) not settled.", "At a charge of −1, it has 3 Cu at 1.98 Å and 6 Sr at 3.19 to 3.22 Å, where As had 3 Cu at 2.45 Å and 6 Sr at 3.26 Å.", "These further numbers aren't settled. By HSE06's own states, at 0 and −1, (0/−1) lies 0.12 eV inside the valence band. The energy of so spread a hole depends on the cell. At its one k-point, the perfect crystal's highest filled level lies 0.48 eV below the valence-band top, and the hole gains up to 0.12 eV by exchange with itself.", "The remaining notes are on the crystal's structure and ground state.", "In r²SCAN, a gap as narrow as this crystal's is often half the real one, or less."]}, "run_times": {"this_property": ["Our DFT code, r²SCAN single point (6 atoms, 81 k-points): 6 s on 4 vCPUs (AMD EPYC).", "Our DFT code, HSE06 single point with band energies, 2 runs (6 atoms, 196 k-points): 44 s (bands at 3 k-points) and 57 s (bands at 1 k-point) on 16 vCPUs (AMD EPYC).", "Our DFT code, r²SCAN single point with band energies (6 atoms, 196 k-points, bands at 4 k-points): 8 s on 4 vCPUs (AMD EPYC).", "Our DFT code, r²SCAN DFPT Γ-point phonons, permittivity and Born charges with their ground state (6 atoms, 405 k-points, further k-points of its own for the field's response): 66 s on 16 vCPUs (AMD EPYC).", "pydefect, finite-size charge corrections, 8 runs: 2 to 3 s each on 4 vCPUs, summing to 17 s.", "Its runs, timed or not, include those on the perfect crystal, and the semilocal search for the defect's structures."]}}